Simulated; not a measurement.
{"material": "amorphous Mg₀.₇Sc₀.₃O₁.₁₅ on monolayer WSe₂", "family": "amorphous insulators on monolayer channels", "design": {"channel": "WSe2", "host": "Mg", "guest": "Sc", "share": 0.3, "nitrogen": 0}, "what": "one cell of amorphous Mg₀.₇Sc₀.₃O₁.₁₅", "formula": "Mg42Sc18O69", "method": "Quenched from the melt with the learned potential PET-MAD, which also gave the vibrations, and relaxed with its cell in r²SCAN (our DFT code). The gap with vibrations is from one snapshot, so its difference from the gap at rest is noisy. A gap is at Γ. It passes over one filled level for every 20 anions, and up to as many empty ones that are spread over fewer than ten atoms. The optical permittivity is from r²SCAN in VASP.", "check_against_measurements": {"summary": "This method failed its check, against 20 barriers for holes by photoemission on MoS₂ and WS₂ of one or more layers. A change of insulator was 1.31 eV off (root mean square), where 0.5 was allowed and predicting no change gives 1.28. The values were 1.0 eV off, and the worst, one each of TiO₂ and ZnO, 2.5 eV. Three changes of channel on silica were 0.95 eV off, against 0.57. Six conduction edges by internal photoemission were from 0.4 eV too low to 1.4 eV too high. These figures are from before hydrogen was tethered to the anions in the melt. The channel's gap, which the barrier for electrons subtracts, is unchecked, as are the density, the permittivity and the bonds.", "properties": {}}, "caveats": ["By our own rule, a cell is partly crystallised if its cations' strongest Bragg peak is over half a perfect crystal's. Glassy ones have 0.15 to 0.4 of it, and some lie between.", "The hybrid's gaps of these glasses can miss those of real films by about 2 eV either way. Silica's is 9.9 eV against a measured 8.9 (Afanas'ev and Stesmans, 2000)."], "quench_ps": 14.4, "partly_crystallised": false, "density_g_cm3": 3.28, "optical_permittivity_zz": 3.374, "gap_ev": {"r2scan": 4.137, "hse06": 5.082, "dielectric_dependent_pbe0": 6.248, "dielectric_dependent_pbe0_with_vibrations": 6.135}, "cations": {"Mg": {"anions_around": 4.81, "median_bond_angstrom": 2.039}, "Sc": {"anions_around": 5.889, "median_bond_angstrom": 2.102}}, "largest_force_left_ev_angstrom": 0.02, "structure_from_learned_potential": {"lattice_angstrom": [[11.406, 0.0, 0.0], [0.0, 11.406, 0.0], [0.0, 0.0, 11.406]], "sites_fractional": [["Sc", 0.6749, 0.5045, 0.7727], ["O", 0.501, 0.5073, 0.0261], ["O", 0.4281, 0.942, 0.8229], ["O", 0.811, 0.0583, 0.4584], ["Mg", 0.0439, 0.6406, 0.5173], ["O", 0.3956, 0.1483, 0.2388], ["O", 0.814, 0.1486, 0.9456], ["Sc", 0.4921, 0.7768, 0.7568], ["O", 0.8104, 0.6624, 0.335], ["Mg", 0.0893, 0.7922, 0.3468], ["Sc", 0.921, 0.1272, 0.5928], ["Sc", 0.2167, 0.1338, 0.5312], ["Sc", 0.0932, 0.1164, 0.9764], ["Mg", 0.7717, 0.814, 0.7022], ["Mg", 0.6012, 0.2451, 0.7013], ["Mg", 0.566, 0.3568, 0.444], ["O", 0.0253, 0.1342, 0.7993], ["O", 0.5282, 0.4554, 0.2947], ["Mg", 0.097, 0.9183, 0.14], ["Mg", 0.2627, 0.0489, 0.2864], ["O", 0.9054, 0.7147, 0.0528], ["O", 0.1724, 0.1958, 0.3652], ["O", 0.4138, 0.299, 0.7602], ["O", 0.754, 0.3811, 0.3972], ["Mg", 0.4503, 0.3815, 0.9109], ["Mg", 0.0033, 0.8816, 0.6095], ["O", 0.1316, 0.7978, 0.5131], ["Sc", 0.6864, 0.4524, 0.0268], ["O", 0.7937, 0.2163, 0.6838], ["O", 0.0912, 0.858, 0.7622], ["O", 0.6278, 0.3613, 0.869], ["Mg", 0.6415, 0.2028, 0.9467], ["O", 0.2729, 0.3636, 0.1664], ["O", 0.6269, 0.4016, 0.6058], ["Sc", 0.1491, 0.5026, 0.2372], ["Mg", 0.8549, 0.9876, 0.3107], ["O", 0.2304, 0.018, 0.9137], ["O", 0.3198, 0.7237, 0.8388], ["O", 0.2304, 0.2376, 0.9287], ["O", 0.8506, 0.9724, 0.6715], ["Mg", 0.6996, 0.0182, 0.5887], ["Mg", 0.1391, 0.3756, 0.9827], ["O", 0.2258, 0.4496, 0.3901], ["O", 0.5718, 0.1157, 0.8175], ["O", 0.5858, 0.7939, 0.9093], ["O", 0.0293, 0.2586, 0.0641], ["Mg", 0.6658, 0.3606, 0.2499], ["O", 0.61, 0.8659, 0.6333], ["Mg", 0.3463, 0.5614, 0.7415], ["O", 0.9161, 0.5216, 0.5157], ["O", 0.3957, 0.5051, 0.582], ["O", 0.0888, 0.5234, 0.0603], ["Mg", 0.161, 0.2597, 0.7645], ["O", 0.6206, 0.2054, 0.3249], ["Mg", 0.2148, 0.7645, 0.6821], ["O", 0.7589, 0.4916, 0.1868], ["Sc", 0.0014, 0.8028, 0.9152], ["Mg", 0.4104, 0.4763, 0.1692], ["O", 0.4149, 0.2663, 0.4619], ["O", 0.1642, 0.088, 0.1465], ["Mg", 0.3324, 0.7615, 0.2265], ["Mg", 0.9301, 0.5521, 0.9844], ["Sc", 0.0494, 0.2136, 0.2319], ["O", 0.0512, 0.3728, 0.8252], ["O", 0.9817, 0.9736, 0.0041], ["O", 0.186, 0.2985, 0.5993], ["Mg", 0.2946, 0.5801, 0.4752], ["Mg", 0.8918, 0.6013, 0.702], ["O", 0.8384, 0.4433, 0.7327], ["O", 0.4555, 0.2225, 0.0039], ["Mg", 0.1126, 0.5187, 0.7731], ["Mg", 0.1512, 0.0154, 0.7522], ["O", 0.4175, 0.8298, 0.089], ["Sc", 0.5881, 0.8899, 0.1774], ["O", 0.7658, 0.9034, 0.185], ["Mg", 0.6478, 0.6045, 0.2816], ["Sc", 0.8876, 0.3044, 0.8267], ["O", 0.8527, 0.3972, 0.9765], ["Mg", 0.3071, 0.2094, 0.0933], ["Mg", 0.3122, 0.3054, 0.3301], ["Mg", 0.8804, 0.027, 0.8361], ["O", 0.2916, 0.0988, 0.693], ["O", 0.7247, 0.6432, 0.6689], ["O", 0.1803, 0.5991, 0.6363], ["O", 0.0008, 0.6323, 0.8399], ["Sc", 0.8828, 0.4987, 0.3335], ["O", 0.626, 0.7156, 0.1424], ["O", 0.6155, 0.03, 0.0635], ["Mg", 0.5031, 0.6824, 0.0227], ["Mg", 0.7988, 0.2113, 0.3782], ["O", 0.9397, 0.2646, 0.4894], ["Mg", 0.2802, 0.8602, 0.458], ["Mg", 0.5548, 0.5604, 0.5846], ["O", 0.1577, 0.7945, 0.0193], ["O", 0.5135, 0.6002, 0.7549], ["Sc", 0.3838, 0.1443, 0.8495], ["Sc", 0.4922, 0.1103, 0.4062], ["O", 0.3775, 0.8264, 0.6096], ["Sc", 0.3124, 0.8716, 0.9452], ["O", 0.0167, 0.3841, 0.2842], ["O", 0.8783, 0.1458, 0.2233], ["O", 0.7361, 0.5894, 0.9221], ["O", 0.2966, 0.6093, 0.1541], ["O", 0.8225, 0.856, 0.8707], ["O", 0.3338, 0.0219, 0.4533], ["O", 0.6086, 0.6594, 0.4531], ["O", 0.0611, 0.6251, 0.3349], ["Mg", 0.8148, 0.3776, 0.5701], ["Mg", 0.7823, 0.6635, 0.5028], ["Mg", 0.869, 0.7632, 0.2132], ["O", 0.5552, 0.1052, 0.5721], ["Mg", 0.4345, 0.9994, 0.649], ["O", 0.5448, 0.9239, 0.3454], ["O", 0.9098, 0.7424, 0.5956], ["Sc", 0.2164, 0.6239, 0.9962], ["O", 0.9805, 0.884, 0.2661], ["O", 0.3691, 0.7231, 0.394], ["O", 0.0802, 0.0378, 0.5803], ["O", 0.257, 0.4942, 0.8767], ["O", 0.6747, 0.2816, 0.1005], ["Mg", 0.8143, 0.0263, 0.0744], ["Mg", 0.8534, 0.2633, 0.0802], ["O", 0.2201, 0.8798, 0.2779], ["Sc", 0.7426, 0.7463, 0.9879], ["Mg", 0.5473, 0.1697, 0.155], ["Mg", 0.5778, 0.969, 0.9042], ["Mg", 0.0892, 0.3503, 0.4581], ["Mg", 0.357, 0.3421, 0.6038], ["Sc", 0.516, 0.802, 0.4711]]}, "structure_after_r2scan": {"lattice_angstrom": [[11.332, -0.162, 0.003], [-0.162, 11.59, -0.105], [0.003, -0.105, 11.312]], "sites_fractional": [["Sc", 0.6735, 0.5037, 0.7735], ["O", 0.5041, 0.5038, 0.0251], ["O", 0.4274, 0.9382, 0.8224], ["O", 0.8093, 0.0596, 0.4585], ["Mg", 0.0437, 0.6446, 0.5164], ["O", 0.3936, 0.1501, 0.2395], ["O", 0.8138, 0.1472, 0.9455], ["Sc", 0.4926, 0.7787, 0.7568], ["O", 0.8134, 0.6629, 0.3355], ["Mg", 0.088, 0.79, 0.3428], ["Sc", 0.9219, 0.1282, 0.594], ["Sc", 0.2202, 0.1369, 0.5315], ["Sc", 0.0939, 0.1161, 0.9772], ["Mg", 0.7728, 0.8139, 0.699], ["Mg", 0.6003, 0.2441, 0.7025], ["Mg", 0.5672, 0.3553, 0.4454], ["O", 0.0288, 0.1296, 0.7998], ["O", 0.5264, 0.45, 0.2949], ["Mg", 0.0929, 0.9196, 0.139], ["Mg", 0.2594, 0.0496, 0.2861], ["O", 0.9059, 0.7165, 0.0531], ["O", 0.1728, 0.1991, 0.3666], ["O", 0.4177, 0.2952, 0.761], ["O", 0.7569, 0.3807, 0.3988], ["Mg", 0.4548, 0.3758, 0.9122], ["Mg", 0.0042, 0.8848, 0.6061], ["O", 0.1311, 0.8003, 0.511], ["Sc", 0.688, 0.4506, 0.0287], ["O", 0.7918, 0.2196, 0.6817], ["O", 0.0932, 0.8596, 0.7604], ["O", 0.6329, 0.3577, 0.8682], ["Mg", 0.6418, 0.2017, 0.9472], ["O", 0.2717, 0.3633, 0.166], ["O", 0.623, 0.4031, 0.6082], ["Sc", 0.1508, 0.4997, 0.2371], ["Mg", 0.8555, 0.9887, 0.3107], ["O", 0.2341, 0.0197, 0.9174], ["O", 0.3175, 0.7244, 0.8361], ["O", 0.2316, 0.2392, 0.9291], ["O", 0.8497, 0.9746, 0.6724], ["Mg", 0.6988, 0.0172, 0.5909], ["Mg", 0.1378, 0.3755, 0.982], ["O", 0.2297, 0.4484, 0.3893], ["O", 0.5695, 0.1136, 0.8173], ["O", 0.5885, 0.7984, 0.9101], ["O", 0.0305, 0.2574, 0.0641], ["Mg", 0.6671, 0.3611, 0.2519], ["O", 0.6123, 0.8622, 0.6315], ["Mg", 0.3454, 0.5661, 0.7456], ["O", 0.9139, 0.5262, 0.5179], ["O", 0.3946, 0.5092, 0.5856], ["O", 0.0857, 0.5213, 0.0619], ["Mg", 0.1599, 0.2581, 0.7664], ["O", 0.6203, 0.2064, 0.327], ["Mg", 0.2137, 0.7649, 0.6793], ["O", 0.7592, 0.493, 0.1894], ["Sc", 0.0023, 0.8014, 0.9117], ["Mg", 0.4102, 0.4776, 0.168], ["O", 0.415, 0.2642, 0.4666], ["O", 0.1592, 0.0888, 0.1489], ["Mg", 0.3301, 0.7612, 0.2229], ["Mg", 0.9288, 0.5546, 0.9853], ["Sc", 0.0497, 0.215, 0.2327], ["O", 0.049, 0.3684, 0.8232], ["O", 0.9795, 0.9739, 0.0023], ["O", 0.1896, 0.2989, 0.6025], ["Mg", 0.2944, 0.5807, 0.477], ["Mg", 0.8915, 0.6045, 0.7011], ["O", 0.8392, 0.4474, 0.7349], ["O", 0.4579, 0.2218, 0.0056], ["Mg", 0.1089, 0.513, 0.7668], ["Mg", 0.1525, 0.0156, 0.7519], ["O", 0.4184, 0.8281, 0.0864], ["Sc", 0.5852, 0.8879, 0.175], ["O", 0.765, 0.9028, 0.1809], ["Mg", 0.6482, 0.6046, 0.28], ["Sc", 0.8814, 0.308, 0.8265], ["O", 0.8543, 0.3979, 0.9793], ["Mg", 0.3077, 0.2115, 0.0943], ["Mg", 0.3171, 0.307, 0.3308], ["Mg", 0.8849, 0.0228, 0.8394], ["O", 0.2936, 0.0967, 0.693], ["O", 0.7226, 0.6397, 0.6676], ["O", 0.1763, 0.6006, 0.6318], ["O", 0.0066, 0.6309, 0.8408], ["Sc", 0.8863, 0.5015, 0.3342], ["O", 0.6244, 0.7141, 0.1418], ["O", 0.6141, 0.0309, 0.0668], ["Mg", 0.5011, 0.6784, 0.0187], ["Mg", 0.7984, 0.2112, 0.3801], ["O", 0.9415, 0.2647, 0.4911], ["Mg", 0.2809, 0.8614, 0.4539], ["Mg", 0.5571, 0.5633, 0.5874], ["O", 0.1558, 0.7951, 0.0188], ["O", 0.5141, 0.6041, 0.7625], ["Sc", 0.3833, 0.1431, 0.8506], ["Sc", 0.4915, 0.1092, 0.407], ["O", 0.378, 0.8274, 0.6065], ["Sc", 0.3097, 0.8714, 0.9449], ["O", 0.0158, 0.3837, 0.285], ["O", 0.8779, 0.1439, 0.2231], ["O", 0.7374, 0.5873, 0.9253], ["O", 0.299, 0.6089, 0.1473], ["O", 0.8291, 0.8468, 0.8653], ["O", 0.3303, 0.0232, 0.4509], ["O", 0.6068, 0.6594, 0.4516], ["O", 0.0637, 0.6226, 0.3341], ["Mg", 0.8179, 0.379, 0.5706], ["Mg", 0.7817, 0.663, 0.5026], ["Mg", 0.8638, 0.7658, 0.2132], ["O", 0.5547, 0.1003, 0.5721], ["Mg", 0.4331, 0.9978, 0.6504], ["O", 0.5414, 0.9227, 0.3447], ["O", 0.9088, 0.7455, 0.5965], ["Sc", 0.2089, 0.6246, 0.9931], ["O", 0.9788, 0.8842, 0.2696], ["O", 0.3661, 0.723, 0.3909], ["O", 0.0796, 0.0408, 0.5779], ["O", 0.2513, 0.4962, 0.8746], ["O", 0.6772, 0.2815, 0.1019], ["Mg", 0.8119, 0.0305, 0.077], ["Mg", 0.8554, 0.2646, 0.0802], ["O", 0.22, 0.8795, 0.2734], ["Sc", 0.7435, 0.7459, 0.9868], ["Mg", 0.5475, 0.1693, 0.1566], ["Mg", 0.5756, 0.9707, 0.9065], ["Mg", 0.0944, 0.3475, 0.4591], ["Mg", 0.3613, 0.3469, 0.6079], ["Sc", 0.5159, 0.7999, 0.4692]]}, "run_times": ["r²SCAN and HSE06 on the channel in our DFT code, 2 runs (3 to 12 atoms): 24 to 45 s each on 16 vCPUs (AMD EPYC, Intel Xeon).", "melt, quench and vibrations of the glass with PET-MAD, 6 runs (129 atoms): 1,053 to 1,224 s each on 4 vCPUs (Intel Xeon).", "r²SCAN relaxation of the glass in our DFT code, 6 runs (129 atoms): 95 to 346 s each on 16 vCPUs (AMD EPYC, Intel Xeon).", "levels of the glass in our DFT code, once with HSE06 and twice with dielectric-dependent PBE0, 6 runs (129 atoms): 349 to 527 s each on 16 vCPUs (AMD EPYC).", "melt and quench of the film with PET-MAD, 16 runs (156 atoms): 1,357 to 3,594 s each on 4 vCPUs (AMD EPYC, Intel Xeon).", "relaxation of the sheet on the film with PET-MAD and D3, 16 runs (192 atoms): 542 to 952 s each on 4 vCPUs (AMD EPYC).", "r²SCAN+rVV10 relaxation of the stack in our DFT code, 16 runs (192 atoms): 79 to 324 s each on 16 vCPUs (AMD EPYC, Intel Xeon)."]}